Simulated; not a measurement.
{"material": "amorphous Ga₇₆Zn₂₄ oxide", "nominal_atomic_percent": {"Ga": 31.93, "O": 57.98, "Zn": 10.08}, "how_its_cells_were_made": "The learned potential PET-MAD-S 1.6 cooled 6 melts of about 100 atoms (starting temperature 2900 to 3300 K) at 64 to 74 K/ps, with its pressure corrected to DFT's, to 45% of their starting temperature, and then to 300 K in a few ps. VASP, in r²SCAN+rVV10 without spin, then relaxed each glass's atoms and volume at 0 K. Springs kept the hot anions from pairing. So fast a quench leaves more disorder than a real glass has, and the composition may really crystallise or unmix.", "cell": "Number 6 of 6. One cell's values scatter about the glass's.", "atoms_in_the_cell": {"Ga": 32, "O": 58, "Zn": 10}, "structure": {"method": "A learned potential's quench, last relaxed in r²SCAN+rVV10 by our DFT code.", "cubic_cell_side_angstrom": 10.717, "positions_angstrom": {"Ga": [[6.15, 0.73, 4.67], [10.7, 6.44, 4.3], [5.2, 5.73, 9.92], [8.09, 9.51, 3.01], [1.21, 9.46, 4.75], [7.79, 2.23, 7.74], [1.07, 4.11, 0.42], [5.62, 6.02, 7.17], [6.15, 3.87, 2.05], [8.18, 9.32, 5.72], [9.14, 1.6, 4.26], [5.16, 0.11, 1.82], [10.56, 1.15, 6.72], [7.27, 6.67, 1.33], [5.17, 9.34, 6.94], [4.45, 10.7, 9.18], [0.33, 0.35, 2.08], [7.64, 6.3, 4.36], [4.65, 2.89, 7.89], [10.31, 1.47, 10.02], [1.33, 9.72, 9.91], [3.8, 8.05, 0.45], [8.39, 6.61, 9.07], [9.29, 9.2, 0.46], [8.41, 3.8, 0.06], [9.81, 4.74, 6.71], [4.7, 5.48, 4.3], [2.16, 4.08, 5.71], [3.59, 8.17, 3.22], [0.89, 3.24, 3.4], [0.84, 7.14, 1.36], [0.0, 7.86, 7.36]], "O": [[1.0, 4.9, 4.28], [9.78, 6.2, 7.99], [4.82, 7.57, 6.66], [5.95, 10.62, 0.17], [1.67, 7.11, 7.68], [8.21, 5.63, 0.0], [7.38, 2.13, 4.42], [3.07, 2.76, 6.95], [0.86, 4.35, 7.02], [6.62, 6.42, 8.65], [2.86, 8.57, 4.83], [0.91, 0.58, 0.28], [10.31, 6.95, 2.63], [7.24, 5.47, 2.71], [0.27, 7.94, 5.4], [5.89, 9.62, 8.6], [1.87, 3.42, 1.86], [2.62, 7.34, 1.79], [3.82, 10.5, 7.36], [4.96, 6.99, 3.44], [5.75, 7.24, 0.4], [5.09, 3.86, 3.55], [8.89, 8.5, 7.1], [3.47, 5.4, 5.64], [7.54, 2.86, 1.41], [4.41, 1.82, 9.38], [7.84, 8.1, 4.31], [9.37, 10.34, 1.92], [7.73, 2.62, 9.51], [10.36, 1.96, 2.87], [1.4, 10.04, 3.06], [3.17, 9.57, 10.08], [8.26, 3.89, 7.07], [0.38, 1.71, 8.4], [4.37, 0.91, 4.57], [0.74, 5.86, 0.04], [7.94, 8.34, 1.55], [0.25, 9.45, 8.45], [4.24, 9.26, 1.89], [2.22, 2.62, 4.52], [6.57, 10.6, 3.03], [8.42, 8.34, 9.74], [5.26, 4.39, 0.49], [8.77, 0.74, 7.23], [10.14, 2.48, 5.51], [2.4, 3.9, 9.87], [4.83, 4.71, 8.24], [0.35, 8.63, 0.37], [1.15, 0.12, 5.96], [10.18, 3.2, 10.7], [9.0, 10.45, 4.5], [9.21, 5.64, 5.12], [4.53, 1.84, 1.72], [6.1, 2.3, 6.92], [6.33, 5.46, 5.49], [8.94, 0.22, 10.16], [6.49, 10.06, 5.85], [3.65, 6.74, 9.85]], "Zn": [[1.97, 6.04, 9.21], [1.69, 3.08, 8.31], [6.53, 8.82, 10.19], [3.0, 0.94, 5.98], [3.86, 2.93, 0.22], [6.93, 3.58, 5.58], [3.75, 2.35, 3.4], [8.94, 9.9, 8.46], [2.91, 7.26, 6.28], [7.27, 1.26, 0.14]]}}, "density": {"method": "The volume that VASP's r²SCAN+rVV10 gave after the learned potential's quench.", "known_error": "It was 4% from the measured density (root mean square) in 45 oxide glasses and dense films.", "g_per_cm3": 5.14}, "thermal_conductivity": {"method": "Calculated by the harmonic theory of Allen and Feldman, in r²SCAN+rVV10 without spin, by our plane-wave PAW DFT code. That relaxed the cell's atoms again at its volume, to 0.003 eV/Å, and found its force constants by perturbation theory, at 500 eV and Γ. They were interpolated to 4×4×4 wavevectors, with the long-ranged forces of the Born charges. A mode's diffusivity sums its couplings to the others by the heat flux, and we gave that sum's delta function a Gaussian's standard deviation of 1 meV, which is four spacings of the lower half of the modes. The modes have Bose–Einstein statistics, and the structure is frozen at every temperature. Anharmonicity, the long free paths of sound waves, any electrons' heat and a film's interfaces are left out.", "known_error": "It usually reads low, and it failed its check on films. For about 55 bulk oxide glasses at room temperature, it gave a median 0.8 of the measured value, and 0.65 to 1.1 for eight in ten. About a quarter of those were measured as diffusivities, which we multiplied by our own heat capacities. For 19 oxide and nitride films the median was 0.8 too, but that range was 0.5 to 1.6, and it predicted the changes between one laboratory's films no better than assuming none. In–Zn and In–Ga–Zn oxides read 0.45 to 0.75, and no oxide of Hf or Zr could be checked. Other temperatures are nearly unchecked, and the cold values can be much lower still, as Si₃N₄'s was at 100 K.", "at_300_k_w_per_m_k": 0.821, "along_x_y_and_z_at_300_k_w_per_m_k": [0.717, 0.823, 0.922], "by_temperature_w_per_m_k": {"100 K": 0.481, "150 K": 0.623, "200 K": 0.715, "250 K": 0.777, "300 K": 0.821, "400 K": 0.875, "500 K": 0.905, "600 K": 0.922}}, "dielectric_response": {"method": "Perturbation theory in r²SCAN+rVV10 by our DFT code, on a shifted 2×2×2 mesh, with the ions' part from the harmonic modes at Γ. One soft mode can dominate that part in a cell.", "known_error": "These weren't themselves checked against measurements. In 356 oxide cells both constants were a median 2% above those of a method in VASP, whose static constant erred by about 25% against measured oxides. That one was 1.6 to 1.8 times too high for five of nine films with much La or Zr, and only 0.4 to 0.6 of the four highest measured constants, those of Nb₂O₅, SrTa₂O₆, LaLuO₃ and a bismuth borate.", "electronic_dielectric_constant": 3.58, "static_dielectric_constant": 10.9, "mean_born_charges_e": {"Ga": 2.88, "O": -1.95, "Zn": 2.12}}, "run_times": ["r²SCAN+rVV10 relaxation, perturbation theory with a field and Allen–Feldman sums in our DFT code (100 atoms): 609 s on 16 vCPUs (AMD EPYC)."]}